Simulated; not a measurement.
{"formula": "Ca3RhAs2", "space_group": "Pnma", "property": "electric field gradients and quadrupole couplings", "method": {"name": "r²SCAN", "program": "dft", "known_error": "In our tests on 74 crystals, 83 quadrupole couplings of various elements lay typically 10% from the measured ones, and within 25% four times in five, though small ones can be far off."}, "notes": ["The gradients are for atoms at rest. Vzz is the tensor's principal value of largest size. A coupling is the size of eQVzz/h, for the isotope's tabulated quadrupole moment Q (Stone, IAEA, INDC(NDS)-0833, 2021). A site's number counts its element's sites in the structure's order."], "caution": "Some of these results are doubtful; see the notes after them.", "structure": {"cell": {"a": 11.624, "b": 4.16, "c": 11.819}, "sites": [["Ca", "4c", 0.058, 0.25, 0.1234], ["Ca", "4c", 0.2144, 0.25, 0.8017], ["Ca", "4c", 0.3814, 0.25, 0.0501], ["Rh", "4c", 0.1278, 0.25, 0.3642], ["As", "4c", 0.3061, 0.25, 0.4878], ["As", "4c", 0.483, 0.25, 0.8087]], "relaxed_in": "r²SCAN", "starting_structure": "a calculated one from the Alexandria database"}, "values": {"sites": {"Ca1": {"Vzz_1e21_V_per_m2": -1.78, "asymmetry": 0.59, "isotope": "43Ca", "quadrupole_coupling_size_MHz": 1.75, "highest_NQR_line_MHz": 0.362}, "Ca2": {"Vzz_1e21_V_per_m2": -2.69, "asymmetry": 0.87, "isotope": "43Ca", "quadrupole_coupling_size_MHz": 2.65, "highest_NQR_line_MHz": 0.522}, "Ca3": {"Vzz_1e21_V_per_m2": 3.05, "asymmetry": 0.37, "isotope": "43Ca", "quadrupole_coupling_size_MHz": 3.01, "highest_NQR_line_MHz": 0.636}, "Rh": {"Vzz_1e21_V_per_m2": 11.0, "asymmetry": 0.5}, "As1": {"Vzz_1e21_V_per_m2": -3.18, "asymmetry": 0.88, "Vzz_axis": "along b", "isotope": "75As", "quadrupole_coupling_size_MHz": 23.9, "highest_NQR_line_MHz": 13.4}, "As2": {"Vzz_1e21_V_per_m2": 8.19, "asymmetry": 0.76, "Vzz_axis": "along b", "isotope": "75As", "quadrupole_coupling_size_MHz": 61.6, "highest_NQR_line_MHz": 33.6}}}, "ground_state": {"method": "r²SCAN", "program": "dft", "energy_above_hull_meV_per_atom": 59, "magnetic_order": "none"}, "notes_on_the_results": {"notes": ["By Löwdin's projections, As1's p orbital along the axis of Vzz holds 1.41 electrons, and the two across it 1.39 each on average; As2's p orbital along the axis of Vzz holds 1.24 electrons, and the two across it 1.41 each on average. These counts move charge from anions to cations, so they compare only between sites with like neighbours, and to about 0.03 electron. In our tests an imbalance of under 0.2 electron followed the gradient poorly.", "At Ca1, Ca2, Ca3 and Rh, a coarser mesh of k-points may change the gradient by up to a quarter, or by 0.04 × 10²¹ V/m² where it is small.", "Where the asymmetry is near 1, Vzz's sign and axis say little."]}, "run_times": {"this_property": ["r²SCAN single point with electric field gradients, 2 runs (24 atoms): 33 s (144 k-points) and 86 s (320 k-points) on 16 vCPUs (Intel Xeon).", "r²SCAN single point (24 atoms, 144 k-points): 66 s on 16 vCPUs (Intel Xeon).", "Together these used 49 vCPU-minutes."]}}